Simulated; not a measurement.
{"formula": "SrPtGe", "space_group": "P2_13", "property": "surface energy and work function", "of": {"face": "(1 0 0)", "termination": "Ge, with Sr at 0.22 Å beneath it as cut"}, "method": {"name": "r²SCAN on a slab", "program": "dft", "known_error": "In our r²SCAN tests, work functions were 0.2 eV too low on average and up to 0.7 (37 faces of 16 crystals), and five elements' mean surface energies within 21% of measurement; compounds' are untested."}, "notes": ["The surface stress is rough: in our test on one face of a metal, it went from 0.8 to 1.9 N/m with the mesh and the thickness.", "The slab is bare and stoichiometric. A learned potential (PET-OMat) chose its cut and starting positions, from which r²SCAN relaxed it. A reconstruction may have been missed, and no other thickness was tried.", "The values leave out spin–orbit coupling."], "values": {"surface_energy_J_per_m2": 1.11, "work_function_eV": 3.44, "tensile_surface_stress_averaged_over_directions_N_per_m": 0.8, "outer_atoms_move_out_from_slab_middle_A": {"Ge": 0.04}}, "structure": {"cell": {"a": 6.627}, "sites": [["Sr", "4a", 0.1176, 0.1176, 0.1176], ["Pt", "4a", 0.8336, 0.8336, 0.8336], ["Ge", "4a", 0.4156, 0.4156, 0.4156]], "relaxed_in": "r²SCAN", "starting_structure": "a calculated one from the Materials Project", "slab": {"atoms": 24, "thickness_A": 13.3, "surface_cell": {"a": 6.63, "b": 6.63, "gamma": 90.0}}}, "ground_state": {"method": "r²SCAN", "program": "dft", "energy_above_hull_meV_per_atom": 0, "magnetic_order": "none"}, "notes_on_the_results": {"notes": ["The cut breaks 9.1 Sr–Ge (3.38 Å), 9.1 Sr–Pt (3.26 to 3.33 Å), 9.1 Sr–Sr (4.06 Å) and 4.6 Pt–Ge (2.41 Å) bonds per nm², for the two new faces together.", "Another cut of this face gives 1.09 J/m²."]}, "run_times": {"this_property": ["The learned potential PET-OMat, first guess at the structure, which DFT may not use (12 atoms): 9 s on 4 vCPUs (Intel Xeon).", "The learned potential PET-OMat, screening and relaxations of candidate slabs, 4 runs (at most 112 atoms): from 74 s (1 face) to 4.3 min (9 faces) on 16 vCPUs (AMD EPYC), summing to 8.8 min.", "r²SCAN relaxation in a fixed cell, 5 runs (cell with vacuum): from 40 s (36 atoms, 16 k-points, 5 steps) to 1.8 min (24 atoms, 36 k-points, 9 steps) on 16 vCPUs (AMD EPYC), summing to 5.8 min.", "r²SCAN single point, 7 runs: from 32 s (12 atoms, 810 k-points) to 90 s (36 atoms, 54 k-points, cell with vacuum) on 16 vCPUs (AMD EPYC), summing to 5.9 min.", "r²SCAN single point (12 atoms, 612 k-points): 3.5 min on 4 vCPUs (AMD EPYC).", "Together these used 5.7 vCPU-hours.", "These runs were for 5 cuts of its faces together."]}}